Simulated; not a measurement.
{"formula": "CaAgW2O8", "space_group": "P-1", "property": "relaxed structure and formation energy", "method": {"name": "r²SCAN", "program": "dft", "known_error": "On oxides and halides in our tests, it missed measured formation enthalpies by 0.07 eV per atom and volumes by 1% on average. Its competing phases and elements may have used one too. Put on one zero, their energies agreed within 0.13 meV per atom in nine of ten, but about one magnetic run in fifty ended in another state."}, "notes": ["A learned potential took the relaxation's first steps, and DFT finished it. No distortion of lower symmetry was looked for, except any that an order of spins or orbitals brings, so the crystal may be unstable against one.", "The values with spin–orbit coupling rest on a further run, with no atom moved and the spins started along c. All the others leave it out.", "The hull is built from a list of measured and predicted phases of these elements, in the same method. Most of those were relaxed by a learned potential and then loosely by DFT, which in a few left the potential's cell as it was.", "In our tests the cohesive energies of 22 transition metals missed by 0.4 eV per atom on average, and a compound carries its elements' errors in proportion.", "A label such as O1 counts that element's sites, in the structure's order.", "The formation energy is relative to fcc Ag, fcc Ca, bcc W and O₂ molecules.", "Our list of phases has no other structure of this formula, so none was compared.", "Its gap is called direct or indirect in the zone of the magnetic cell, which is twice as large as the crystal's primitive cell and folds its bands.", "r²SCAN can choose the wrong magnetic order, or give one to a crystal that really has none."], "caution": "Some of these results are doubtful; see the notes after them.", "values": {"formation_energy_eV_per_atom": -2.207, "energy_above_hull_meV_per_atom": 32, "cohesive_energy_eV_per_atom": 5.84, "band_gap_eV": 0.41, "gap_is_direct": false, "least_direct_gap_eV": 0.69, "density_g_per_cm3": 6.85, "volume_Å3_per_atom": 13.0, "magnetic_order": "antiferromagnetic", "kind_of_order_is_decided_in_this_method": true, "net_moment_μB_per_formula_unit": 0.0, "formation_energy_with_spin_orbit_eV_per_atom": -2.198, "band_gap_with_spin_orbit_eV": 0.41, "dimensions_of_bonding": 3, "is_polar": false, "nearest_neighbours_Å": {"W–O": 1.75, "Ag–O": 2.09, "Ca–O": 2.29}, "neighbours": {"Ag": "6 O (2 at 2.09, 2 at 2.24 and 2 at 2.85 Å) [2 more O at 3.05 Å]", "Ca": "6 O (2 at 2.29, 2 at 2.33 and 2 at 2.56 Å) [CaO₆ octahedron, uneven bonds, angles 74 to 106°; 2 more O at 3.05 Å]", "W": "6 O at 1.75 to 2.19 Å [WO₆ octahedron, uneven bonds, angles 69 to 105°]", "O1": "2 W at 1.87 and 2.19 Å, 1 Ca at 2.29 Å and 1 Ag at 2.85 Å", "O2": "1 W at 1.80 Å, 1 Ag at 2.24 Å (W–O–Ag 118°) and 1 Ca at 2.56 Å", "O3": "1 W at 1.75 Å and 1 Ca at 2.33 Å", "O4": "2 W at 1.95 and 2.14 Å and 1 Ag at 2.09 Å"}, "shortest_distances_of_other_pairs_Å": {"W–W": 3.27, "Ag–W": 3.47, "Ca–W": 3.61, "Ag–Ca": 3.84}, "lowest_mixture_of_other_formulas": [{"formula": "CaWO4", "space_group": "I4_1/a", "share_of_atoms": 0.5, "formation_energy_eV_per_atom": -2.876, "structure_is_from": "the Materials Project"}, {"formula": "Ag2W2O7", "space_group": "P-1", "share_of_atoms": 0.458, "formation_energy_eV_per_atom": -1.746, "structure_is_from": "the Materials Project"}, {"formula": "O2", "space_group": "C2/m", "share_of_atoms": 0.042, "formation_energy_eV_per_atom": -0.028, "structure_is_from": "the Materials Project"}], "energy_above_that_mixture_meV_per_atom": 32}, "structure": {"cell": {"a": 4.986, "b": 5.954, "c": 6.209, "alpha": 66.36, "beta": 69.02, "gamma": 88.78}, "sites": [["Ag", "1a", 0, 0, 0], ["Ca", "1e", 0.5, 0.5, 0], ["W", "2i", 0.2513, 0.8191, 0.4911], ["O", "2i", 0.1355, 0.1863, 0.3121], ["O", "2i", 0.235, 0.7578, 0.234], ["O", "2i", 0.2951, 0.536, 0.7071], ["O", "2i", 0.356, -0.0016, 0.6944]], "relaxed_in": "r²SCAN", "before_relaxation": {"source": "a calculated one from the Alexandria database", "space_group": "P-1", "cell": {"a": 5.106, "b": 6.102, "c": 6.282, "alpha": 66.39, "beta": 69.06, "gamma": 88.41}, "sites": [["Ag", "1a", 0, 0, 0], ["Ca", "1e", 0.5, 0.5, 0], ["W", "2i", 0.2516, 0.828, 0.489], ["O", "2i", 0.1408, 0.1846, 0.3128], ["O", "2i", 0.2389, 0.7598, 0.2313], ["O", "2i", 0.2943, 0.5452, 0.7093], ["O", "2i", 0.3526, 0.0034, 0.6909]]}}, "notes_on_the_results": {"notes": ["Through its 6 O, Ag shares edges with 4 W, and corners with 4 Ca and 2 W. Through its 6 O, Ca shares corners with 4 Ag and 8 W. Through its 6 O, W shares edges with 2 Ag and 2 W, and corners with 1 Ag and 4 Ca.", "Without a U, the gap in r²SCAN of a compound with moments on an open d shell can be several times too narrow."]}, "run_times": {"relaxation_and_ground_state": ["The learned potential PET-MAD, first guess at the structure, which DFT may not use (12 atoms): 12 s on 4 vCPUs (Intel Xeon).", "r²SCAN single point (12 atoms, 64 k-points, spin-polarised): 23 s on 4 vCPUs (AMD EPYC).", "r²SCAN single point, 18 runs: from 10 s (12 atoms, 180 k-points, light settings) to 47 s (24 atoms, 320 k-points, spin-polarised) on 16 vCPUs (AMD EPYC), summing to 6.0 min.", "r²SCAN relaxation (12 atoms, 288 k-points, spin-polarised, 8 steps): 53 s on 16 vCPUs (AMD EPYC).", "r²SCAN single point with band energies, 3 runs (24 atoms, spin-polarised): from 17 s (48 k-points, bands at 14 k-points) to 1.7 min (320 k-points, bands at 68 k-points) on 16 vCPUs (AMD EPYC), summing to 3.4 min.", "r²SCAN+SOC single point with band energies (24 atoms, 48 k-points, bands at 14 k-points): 3.2 min on 16 vCPUs (AMD EPYC).", "Together these used 3.6 vCPU-hours."]}}